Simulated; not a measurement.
{"formula": "CaNi2Si", "space_group": "R-3m", "property": "relaxed structure and formation energy", "method": {"name": "r²SCAN", "program": "dft", "known_error": "On alloys and other crystals with few anions or none in our tests, it missed measured formation enthalpies by 0.05 eV per atom and volumes by 1.5% on average. Its competing phases and elements may have used any of our builds. Put on one zero, their energies agreed within 0.13 meV per atom in nine of ten, but about one magnetic run in fifty ended in another state."}, "notes": ["A learned potential took the relaxation's first steps, and DFT finished it. No distortion of lower symmetry was looked for, except any that an order of spins or orbitals brings, so the crystal may be unstable against one.", "The hull is built from a list of measured and predicted phases of these elements, in the same method. Most of those were relaxed by a learned potential and then loosely by DFT, which in a few left the potential's cell as it was.", "In our tests the cohesive energies of 22 transition metals missed by 0.4 eV per atom on average, and a compound carries its elements' errors in proportion.", "The states at the Fermi level are averaged over about 0.1 eV.", "The formation energy is relative to fcc Ca, ferromagnetic fcc Ni and diamond Si."], "caution": "Some of these results are doubtful; see the notes after them.", "values": {"formation_energy_eV_per_atom": -0.537, "energy_above_hull_meV_per_atom": 9, "cohesive_energy_eV_per_atom": 4.55, "band_gap_eV": 0.0, "states_at_fermi_level_per_eV_per_atom": 0.51, "unenhanced_sommerfeld_coefficient_mJ_per_K2_per_mol_of_atoms": 1.2, "density_g_per_cm3": 4.58, "volume_Å3_per_atom": 16.82, "magnetic_order": "none", "dimensions_of_bonding": 3, "is_polar": false, "nearest_neighbours_Å": {"Ni–Si": 2.32, "Ca–Ni": 2.81}, "neighbours": {"Ca": "8 Ni (2 at 2.81 and 6 at 3.12 Å) and 6 Si at 3.37 Å", "Ni": "3 Si at 2.32 Å, 3 Ni at 2.40 Å and 4 Ca (1 at 2.81 and 3 at 3.12 Å)", "Si": "6 Ni at 2.32 Å and 6 Ca at 3.37 Å [distorted icosahedron]"}, "shortest_distances_of_other_pairs_Å": {"Ca–Ca": 3.97, "Si–Si": 3.97}, "lowest_mixture_of_other_formulas": [{"formula": "Ca2Ni7Si3", "space_group": "Cm", "share_of_atoms": 0.429, "formation_energy_eV_per_atom": -0.518, "structure_is_from": "our own calculations"}, {"formula": "Ca3Ni4Si2", "space_group": "C2/m", "share_of_atoms": 0.321, "formation_energy_eV_per_atom": -0.485, "structure_is_from": "Alexandria"}, {"formula": "Ca2Ni3Si2", "space_group": "Pmma", "share_of_atoms": 0.25, "formation_energy_eV_per_atom": -0.559, "structure_is_by_analogy": true}], "energy_above_that_mixture_meV_per_atom": -20}, "measured": ["Measured on CaSiNi2 (P63/mmc): volume 17.16 Å³/atom (diffraction)."], "structure": {"cell": {"a": 3.97, "c": 14.789}, "sites": [["Ca", "3a", 0, 0, 0], ["Ni", "6c", 0, 0, 0.1903], ["Si", "3b", 0, 0, 0.5]], "relaxed_in": "r²SCAN", "before_relaxation": {"source": "a calculated one from the Alexandria database", "space_group": "R-3m", "cell": {"a": 4.002, "c": 14.858}, "sites": [["Ca", "3a", 0, 0, 0], ["Ni", "6c", 0, 0, 0.1915], ["Si", "3b", 0, 0, 0.5]]}}, "notes_on_the_results": {"notes": ["The crystal lies 9 meV per atom above another structure of this formula, a measured one (COD 1534602) in space group P6_3/mmc. That structure has a formation energy of −0.546 eV per atom and 16.8 Å³ per atom, and is listed with 8 atoms in its primitive cell. On its own mesh of k-points, that structure's gap is zero in r²SCAN.", "No lower state came from starting with parallel or opposed spins."]}, "run_times": {"relaxation_and_ground_state": ["The learned potential PET-OMat, first guess at the structure, which DFT may not use (4 atoms): 10 s on 4 vCPUs (Intel Xeon).", "r²SCAN single point, 9 runs: from 6 s (4 atoms, 675 k-points, spin-polarised, light settings) to 16 s (8 atoms, 392 k-points, spin-polarised, light settings) on 4 vCPUs, summing to 84 s.", "r²SCAN single point, 2 runs (8 atoms, 392 k-points, spin-polarised, light settings): 7 to 9 s each on 16 vCPUs (AMD EPYC).", "r²SCAN relaxation (4 atoms, 675 k-points, 5 steps): 12 s on 4 vCPUs (Intel Xeon).", "r²SCAN relaxation (4 atoms, 4,000 k-points, 5 steps): 17 s on 16 vCPUs (AMD EPYC).", "r²SCAN single point with band energies (4 atoms, 700 k-points, bands at 396 k-points): 19 s on 4 vCPUs (Intel Xeon).", "Together these used 17 vCPU-minutes."]}}